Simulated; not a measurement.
{"formula": "YPd14Bi", "space_group": "P4/mmm", "property": "optical response and colour of a metal", "method": {"name": "r²SCAN", "program": "dft", "known_error": "In our tests on 21 metals, its reflectance near 633 nm missed the measured one by 4 percentage points in the median, but by 19 to 28 in copper, TiN and AuAl₂, and in an earlier test by 38 in VN."}, "notes": ["The spectrum is that of independent particles, without local fields or spin–orbit coupling. The free electrons' damping isn't calculated, but taken as 0.1 eV. The transitions between bands are smeared by 0.1 eV, and their lifetimes, which would smooth peaks and dips, are left out.", "A reflectance is a flat surface's at normal incidence, and the colour is that of its mirror reflection in daylight. They and ε are means over polarisations. The film is free-standing and has that mean ε, and the sunlight is AM1.5G. The sphere is far smaller than the wavelength, and a value for a range is a mean over photon energy.", "The lowest plasmon is taken as the first energy at which ε₁ rises through zero with an ε₂ under 2, or under 5 if that zero is sharp."], "values": {"unscreened_plasma_energy_of_free_electrons_eV": 3.09, "least_unscreened_plasma_energy_over_polarisations_eV": 2.77, "polarisation_of_plasmon_and_onset": "across c", "lowest_plasmon_eV": null, "interband_onset_eV": null, "reflectance_percent": {"450 nm": 54, "550 nm": 59, "633 nm": 62, "650 nm": 63}, "permittivity_at_633_nm": {"ε1": -7.9, "ε2": 19}, "interband_ε2": {"0.5 eV": 112, "0.75 eV": 70, "1 eV": 49, "1.25 eV": 36, "1.5 eV": 26, "2 eV": 18, "3 eV": 12, "5 eV": 6.0}, "plasmonic_quality_−ε1/ε2_at_633_nm": 0.41, "colour_CIELAB": {"L*": 81, "a*": 0, "b*": 5, "C*": 5}, "sunlight_absorbed_by_an_opaque_piece_percent": 35, "daylight_through_a_10_nm_film_percent": 25, "width_of_hyperbolic_range_eV": 0.0, "absorption_of_a_small_sphere_in_water_um2_per_um3": {"400 to 700 nm": 18, "700 to 1350 nm": 4.3}, "mean_interband_ε2_from_800_to_2500_nm": 54}, "structure": {"cell": {"a": 5.687, "c": 7.926}, "sites": [["Y", "1a", 0, 0, 0], ["Pd", "1b", 0, 0, 0.5], ["Pd", "1d", 0.5, 0.5, 0.5], ["Pd", "2e", 0, 0.5, 0.5], ["Pd", "2f", 0, 0.5, 0], ["Pd", "8r", 0.2498, 0.2498, 0.2583], ["Bi", "1c", 0.5, 0.5, 0]], "relaxed_in": "r²SCAN", "starting_structure": "a calculated one from the Alexandria database"}, "ground_state": {"method": "r²SCAN", "program": "dft", "energy_above_hull_meV_per_atom": 27, "magnetic_order": "none"}, "notes_on_the_results": {"notes": ["The free electrons' plasma energy is 3.09 eV (3.2 across c and 2.8 along c). The plasmon is given for light polarised across c, where the crystal conducts best. That polarisation's ε₁ first rises through zero at 8.56 eV, but with an ε₂ of 2.3 that is too damped to count as a plasmon. With such a loss a zero counts only if its width is under a fifth of its energy, and this one's width is 3.06 eV. That polarisation has no plasmon up to 24 eV.", "For light polarised across c, the ε₂ of the transitions between bands is already over 1 at 0.3 eV, the lowest energy that is looked at, so no onset is given.", "At 633 nm, depending on the polarisation, it reflects 61% across c and 64% along c, a contrast of 2 points by the unrounded values.", "The absorption of a small sphere of it in water has no strong, clear peak between 0.5 and 5 eV, but rises to 82 μm² per μm³ by 5 eV. The sphere's plasmon needs ε₁ near −3.5 and a small ε₂."]}, "run_times": {"this_property": ["r²SCAN single point with independent-particle optics (16 atoms, 256 k-points, 294 bands, k·p interpolation between the k-points): 3.3 min on 4 vCPUs (AMD EPYC)."]}}